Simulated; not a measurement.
{"formula": "BaTi0.476Sn0.524O3", "space_group": "Pm-3m", "property": "random alloy", "of": {"alloy": "BaTi1-xSnxO3", "x": 0.524}, "method": {"name": "r²SCAN on a special quasirandom cell of 105 atoms, at 0 K and without the entropy of mixing; the gap is HSE06's without spin–orbit coupling, self-consistent on one k-point, plus what a dense mesh adds in the end members, and with degenerate band edges averaged", "program": "The DFT code, and icet 4.0 for the arrangement", "known_error": "We have no test on such alloys, and in our tests on seven alloys with a gap and no moments, whose interaction parameters were between 0 and 0.25 eV, those lay 0.03 eV from measured or fitted values on average, usually above."}, "notes": ["The distances are means over each shared site's 6 nearest atoms.", "Our list of phases has no other structure of this formula, so none was compared."], "caution": "Some of these results are doubtful; see the notes after them.", "structure": {"cell": {"a": 4.073}, "sites": [["Ba", "1a", 0, 0, 0], [{"Ti": 0.476, "Sn": 0.524}, "1b", 0.5, 0.5, 0.5], ["O", "3c", 0, 0.5, 0.5]], "relaxed_in": "r²SCAN", "starting_structure": "one between the relaxed BaTiO3 and BaSnO3, both begun in the structure of BaTiO3, which is a calculated one from the Materials Project"}, "values": {"band_gap_eV": null, "end_members_gaps_in_this_structure_eV": {"BaTiO3": 3.22, "BaSnO3": 2.51}, "mixing_energy_meV_per_atom": -2.7, "interaction_parameter_eV_per_shared_site": -0.054, "formation_energy_eV_per_atom": -2.912, "density_g_per_cm3": 6.64, "volume_Å3_per_atom": 13.51, "volume_above_vegards_law_percent": 0.5, "mean_nearest_neighbour_distances_Å": {"Ti–O": 2.0, "Sn–O": 2.07}}, "ground_state": {"method": "r²SCAN", "program": "dft", "energy_above_hull_meV_per_atom": 4}, "notes_on_the_results": {"notes": ["Its gap in HSE06 has no value. Taken as they stand, this cell's levels give 4.30 eV, but that is 1.5 eV above the line between the end members' gaps, which may come from a distortion that they weren't free to make, or from so small a cell's lack of the clusters that would narrow it.", "By a learned potential, BaTiO3 would distort in this structure and gain 8 meV per atom. Its energy and volume leave that out, while the alloy's cell was free to distort, so the mixing energy may be too low, and the departure from Vegard's law may be the distortion's.", "Among measured and predicted phases the hull is of Ba2TiSnO6 (Fm-3m) and BaSnO3 (Pm-3m), and lies 7 meV per atom below the end members in this structure, from which the mixing energy is taken.", "The structure is the supercell's average, in BaTiO3's symmetry, and the atoms lie up to 0.14 Å from its sites. A learned potential took the relaxation's first steps, and DFT finished it.", "The formation energy is relative to bcc Ba, grey Sn, ω-Ti (lower in r²SCAN than its usual form) and O₂ molecules."]}, "run_times": {"this_property": ["r²SCAN single point, 7 runs (5 atoms): from 2 s (686 k-points) to 8 s (168 k-points) on 4 vCPUs, summing to 38 s.", "r²SCAN relaxation, 4 runs (5 atoms): from 2 s (5×5×5 k-mesh, 2 steps) to 4 s (5×5×5 k-mesh, 6 steps) on 4 vCPUs, summing to 12 s.", "r²SCAN relaxation (105 atoms, 2×2×2 k-mesh, 7 steps): 12 min on 16 vCPUs (AMD EPYC).", "r²SCAN single point with band energies, 6 runs (5 atoms): from 1 s (128 k-points, bands at 4 k-points) to 4 s (21 k-points, bands at 2 k-points) on 4 vCPUs, summing to 16 s.", "r²SCAN single point with band energies (105 atoms, 1 k-point, bands at 2 k-points): 58 s on 16 vCPUs (AMD EPYC).", "The learned potential PET-MAD, first guess at the structure, which DFT may not use (5 atoms): 12 s on 4 vCPUs (Intel Xeon).", "The learned potential PET-MAD, relaxations of the shaken end members, with the choice of their supercell (105 atoms): 7.4 min on 4 vCPUs (AMD EPYC).", "HSE06 single point with band energies, 4 runs (5 atoms, bands at 2 k-points): from 15 s (21 k-points) to 27 s (128 k-points) on 16 vCPUs (AMD EPYC), summing to 79 s.", "icet and the learned potential PET-MAD, search for a special quasirandom structure, and its relaxation to start DFT from (105 atoms): 1.8 min on 4 vCPUs (AMD EPYC).", "r²SCAN+SOC single point with band energies, 2 runs (5 atoms, 21 k-points, bands at 2 k-points): 14 to 15 s each on 4 vCPUs (AMD EPYC).", "HSE06 single point with unfolded bands (105 atoms, 1 k-point, bands at 2 k-points): 25 min on 16 vCPUs (AMD EPYC).", "Together these used 11 vCPU-hours.", "Its runs, timed or not, include those on its pure end members."]}}